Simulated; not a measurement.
{"formula": "CsAu2PSe4", "space_group": "I222", "property": "relaxed structure and formation energy", "method": {"name": "r²SCAN+rVV10", "program": "our DFT code"}, "notes": ["A learned potential took the relaxation's first steps, and DFT finished it. No distortion of lower symmetry was looked for, except any that an order of spins or orbitals brings, so the crystal may be unstable against one.", "The values with spin–orbit coupling rest on a further run, with no atom moved. All the others leave it out. In our tests on six compounds, our DFT code and VASP differed by 0.01 eV per atom on average in the coupling's effect on the formation energy.", "The hull is built from a list of measured and predicted phases of these elements, in the same method. Most of those were relaxed by a learned potential and then loosely by DFT, which in a few left the potential's cell as it was.", "In our tests the cohesive energies of 22 transition metals missed by 0.4 eV per atom on average, and a compound carries its elements' errors in proportion.", "The formation energy is relative to bcc Cs, fcc Au, black P (measured enthalpies usually start from red P or else from white P, which lies higher) and trigonal Se.", "Our list of phases has no other structure of this formula, so none was compared.", "The gap in r²SCAN+rVV10 is typically 20 to 30% too narrow, by our tests."], "values": {"formation_energy_eV_per_atom": -0.418, "energy_above_hull_meV_per_atom": 48, "cohesive_energy_eV_per_atom": 3.26, "band_gap_eV": 1.45, "gap_is_direct": false, "least_direct_gap_eV": 1.47, "density_g_per_cm3": 6.07, "volume_Å3_per_atom": 29.88, "magnetic_order": "none", "formation_energy_with_spin_orbit_eV_per_atom": -0.405, "band_gap_with_spin_orbit_eV": 1.38, "least_direct_gap_with_spin_orbit_eV": 1.39, "dimensions_of_bonding": 3, "is_polar": false, "nearest_neighbours_Å": {"P–Se": 2.24, "Au–Se": 2.43, "Cs–Se": 3.67}, "neighbours": {"Cs": "8 Se (4 at 3.67 and 4 at 3.68 Å)", "Au": "2 Se at 2.43 Å (171° apart) and 1 Au at 2.98 Å [2 more Se at 3.48 Å]", "P": "4 Se at 2.24 Å", "Se": "1 P at 2.24 Å, 1 Au at 2.43 Å (P–Se–Au 98°) and 2 Cs at 3.67 and 3.68 Å"}, "lowest_mixture_of_other_formulas": [{"formula": "Cs2Au2P2Se6", "space_group": "C2/m", "share_of_atoms": 0.75, "formation_energy_eV_per_atom": -0.592, "structure_is_from": "OQMD"}, {"formula": "AuSe", "space_group": "C2/m", "share_of_atoms": 0.25, "formation_energy_eV_per_atom": -0.088, "structure_is_from": "the Materials Project"}], "energy_above_that_mixture_meV_per_atom": 48}, "structure": {"cell": {"a": 6.383, "b": 8.347, "c": 8.972}, "sites": [["Cs", "2a", 0, 0, 0], ["Au", "4j", 0, 0.5, 0.1663], ["P", "2c", 0, 0, 0.5], ["Se", "8k", 0.1875, 0.165, 0.3557]], "relaxed_in": "r²SCAN+rVV10", "before_relaxation": {"source": "a calculated one from the Alexandria database", "space_group": "I222", "cell": {"a": 6.491, "b": 8.661, "c": 9.356}, "sites": [["Cs", "2a", 0, 0, 0], ["Au", "4j", 0, 0.5, 0.1601], ["P", "2c", 0, 0, 0.5], ["Se", "8k", 0.1871, 0.159, 0.3585]]}}, "notes_on_the_results": {"notes": ["No moments survive from a start with parallel spins.", "The band gap is indirect, from the zone-boundary point k = (0, 0, 1) to a point near k = (0.17, 0, 1). At their nearest, the two edges' k-points lie 0.16 Å⁻¹ apart. The least direct gap lies at a point near k = (0.08, 0, 1). Here k is in the reciprocal axes of the conventional cell."], "on_the_method": {"known_error": "On compounds with a large volume per atom in our tests, it missed measured formation enthalpies by 0.06 eV per atom and volumes by 1.7% on average. Its competing phases and elements may have used any of our builds. Put on one zero, their energies agreed within 0.13 meV per atom in nine of ten, but about one magnetic run in fifty ended in another state."}}, "run_times": {"relaxation_and_ground_state": ["The learned potential PET-MAD, first guess at the structure, which DFT may not use (8 atoms): 10 s on 4 vCPUs (Intel Xeon).", "Our DFT code, r²SCAN+rVV10 single point, 3 runs (8 atoms): from 13 s (3×3×3 k-mesh) to 20 s (192 k-points) on 4 vCPUs (Intel Xeon), summing to 51 s.", "Our DFT code, r²SCAN+rVV10 relaxation (8 atoms, 45 k-points, 7 steps): 25 s on 4 vCPUs (Intel Xeon).", "Our DFT code, r²SCAN+rVV10 single point with band energies, 3 runs (8 atoms, 45 k-points): from 18 s (bands at 15 k-points) to 25 s (bands at 11 k-points) on 4 vCPUs (Intel Xeon), summing to 64 s.", "Our DFT code, r²SCAN+rVV10+SOC single point with band energies (8 atoms, 3×3×3 k-mesh, bands at 11 k-points): 12 s on 16 vCPUs (Intel Xeon).", "Together these used 13 vCPU-minutes."]}}